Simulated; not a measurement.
{"formula": "LaMnNiGe2", "space_group": "I-4m2", "property": "plasma frequency and Fermi velocity", "method": {"name": "r²SCAN", "program": "The DFT code and BoltzTraP2 26.3.1", "known_error": "In our tests on 28 metals, its plasma frequencies missed the measured ones by 13% in the median and were mostly too high, most of all in the magnets Fe and FeSn, at 1.7 and 2.6 times the measured."}, "notes": ["BoltzTraP2 interpolated the bands from 210 irreducible k-points. The sums over the Fermi surface are at 300 K, without spin–orbit coupling. The plasma frequency is Drude's, unscreened. All electrons are taken to have one mean free path λ, which isn't calculated. Correlations that make electrons heavier are left out.", "These are the figures of the magnetic order that is given, and can change much with that order.", "The remaining notes are on the crystal's structure and ground state.", "r²SCAN can give a metal moments that are too large, or that the real one lacks, and can choose the wrong order."], "values": {"plasma_frequency_eV": 3.73, "rms_fermi_velocity_1e5_m_per_s": 5.27, "resistivity_times_mean_free_path_1e-16_ohm_m2": 21.2, "lowest_plasma_frequency_eV": 3.32, "highest_plasma_frequency_eV": 4.43, "resistivity_times_mean_free_path_along_best_axis_1e-16_ohm_m2": 16.2, "resistivity_times_mean_free_path_along_worst_axis_1e-16_ohm_m2": 25.0, "spin_polarisation_of_current_percent": 80}, "structure": {"cell": {"a": 4.207, "c": 10.397}, "sites": [["La", "2a", 0, 0, 0], ["Mn", "2c", 0, 0.5, 0.25], ["Ni", "2d", 0, 0.5, 0.75], ["Ge", "4e", 0, 0, 0.3743]], "relaxed_in": "r²SCAN", "starting_structure": "a calculated one from the Alexandria database"}, "ground_state": {"method": "r²SCAN", "program": "dft", "energy_above_hull_meV_per_atom": 19, "magnetic_order": "ferromagnetic"}, "notes_on_the_results": {"notes": ["The plasma frequency is 3.32 eV in the ab plane and 4.43 along c, with a root mean square of 3.73.", "The resistivity times λ is 25.0 × 10⁻¹⁶ Ω m² in the ab plane and 16.2 along c, with a harmonic mean of 21.2.", "The mean plasma frequency is 3.54 eV for the majority spin and 1.17 eV for the minority spin, which add in squares. In these sums the two spins have 0.19 and 0.16 states per eV and atom, with root-mean-square velocities of 6.76 and 2.45 × 10⁵ m/s. With one relaxation time, the current's spin polarisation is 80%, in favour of the majority spin."]}, "run_times": {"this_property": ["r²SCAN single point with band energies (5 atoms, 972 k-points, bands at 89 k-points, spin-polarised): 32 s on 4 vCPUs (AMD EPYC).", "r²SCAN single point with band energies, 2 runs (5 atoms, 972 k-points, spin-polarised): 17 s (bands at 210 k-points) and 19 s (bands at 320 k-points) on 16 vCPUs (AMD EPYC).", "BoltzTraP2, band interpolation and Boltzmann transport, 2 runs (5 atoms, 6 bands): 7 s (89 irreducible k-points) and 7 s (210 irreducible k-points) on 4 vCPUs (AMD EPYC).", "Together these used 13 vCPU-minutes."]}}